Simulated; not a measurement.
{"formula": "Sr3ThS7", "space_group": "Imm2", "property": "orbital make-up of the electronic states", "method": {"name": "r²SCAN+rVV10, with Löwdin's projections of the states", "program": "our DFT code", "known_error": "In our tests on 61 crystals, our DFT code and VASP agreed within 0.05 eV on a centre and 1 point on a share nine times in ten, but another choice of orbitals often changes a share by 10 to 60% of itself, and typically moves a centre by 0.1 eV, or by 0.3 for an early metal's d and 0.7 for a metal's p."}, "notes": ["Our DFT code projects the states on free atoms' orbitals, made orthogonal by Löwdin's method, and our own script averages over energy, so counts and shares are approximate.", "A shell's centre is the mean energy of the middle 80% of its filled states, over all its element's atoms, and its marks are the means around their 10% and 90% points. Its count includes its share of the bonds, so a formally empty shell has one too.", "Energies are from the valence-band top, and states are counted down to −12 eV, or −17 for Th 6d and S 3p. A shell may have gaps between its marks, so its centre is a mean and needn't be a level. Weight in a distant band can pull a mark far out, and the centre too.", "The shares of the highest filled and the lowest empty state are means over any states that are degenerate with them. Those within 0.3 eV can differ, since a flatter band nearby can outweigh that state.", "In reality the 5f states of Th are much changed by spin–orbit coupling and by correlation, which are left out, so their figures are only a rough guide.", "The rest of the states lies in shells that aren't named, such as most elements' outer s, or in no orbital, as between the atoms. Most metals' empty p shells aren't projected on, so their neighbours' counts and shares take in part of that weight.", "The empty d shell of Sr is projected on for the shares, and not for the counts.", "The d shells of Sr and Th are wide enough to take in part of the neighbours' states, so their weight in the filled states can be too high.", "The f shell of Th is empty in the free atom, so its count is mixed in from other states, and its weight in the filled states depends much on the projection.", "These states are calculated without spin–orbit coupling, which would split Th 5f and Th 6d.", "The remaining notes are on the crystal's structure and ground state.", "The gap in r²SCAN+rVV10 is typically 20 to 30% too narrow, by our tests."], "structure": {"cell": {"a": 5.477, "b": 11.603, "c": 8.853}, "sites": [["Sr", "2a", 0, 0, 0], ["Sr", "4d", 0, 0.2625, 0.2959], ["Th", "2b", 0, 0.5, 0.9072], ["S", "2a", 0, 0, 0.3404], ["S", "4c", 0.3083, 0, 0.7114], ["S", "4d", 0, 0.2616, 0.9508], ["S", "4d", 0, 0.4097, 0.6006]], "relaxed_in": "r²SCAN+rVV10", "starting_structure": "a calculated one, made by putting other elements into a structure from the Materials Project or the Crystallography Open Database and relaxing it with the learned potential PET-OMat"}, "values": {"filled_shells": {"Th 6d": {"electrons_per_atom": 2.4, "centre_eV": null, "lower_mark_eV": null, "upper_mark_eV": -1.4}, "Th 5f": {"electrons_per_atom": 0.7, "centre_eV": -1.42, "lower_mark_eV": -5.4, "upper_mark_eV": -0.5}, "S 3p": {"electrons_per_atom": 4.8, "centre_eV": -2.18, "lower_mark_eV": -4.7, "upper_mark_eV": -0.5}}, "shares_within_0.3_eV_of_the_valence_band_top_percent": {"S 3p": 89, "Sr 4d": 6, "Th 5f": 2, "Th 6d": 1, "the rest": 2}, "shares_within_0.3_eV_of_the_conduction_band_bottom_percent": {"S 3p": 74, "Sr 4d": 8, "Th 6d": 1, "Th 5f": 1, "the rest": 16}, "shares_of_the_highest_filled_state_percent": {"S 3p": 92, "Th 5f": 4, "Sr 4d": 2, "the rest": 2}, "shares_of_the_lowest_empty_state_percent": {"S 3p": 70, "Sr 4d": 12, "Th 6d": 1, "Th 5f": 1, "the rest": 17}}, "ground_state": {"method": "r²SCAN+rVV10", "program": "our DFT code", "energy_above_hull_meV_per_atom": 13, "magnetic_order": "none"}, "notes_on_the_results": {"notes": ["Part of Th 6d lies far down, among the s bands, which pull its lower mark down to −11.9 eV, and can pull its centre too, which comes out at −3.98 eV, so neither is given as a value."]}, "run_times": {"this_property": ["Our DFT code, r²SCAN+rVV10 single point with density of states, 2 runs (11 atoms, 6×6×6 k-mesh, 12×12×12 k-mesh for the density of states): 65 to 69 s each on 16 vCPUs (Intel Xeon).", "Of these, the runs added for the analysis of the shells (methods run: r²SCAN+rVV10) used 17 vCPU-minutes.", "Of these, the runs added for the analysis of the band edges (methods run: r²SCAN+rVV10) used 18 vCPU-minutes.", "A calculation may also rest on runs that weren't added for it."]}}